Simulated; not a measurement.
{"formula": "ZrTiO4", "space_group": "P2_1/c", "property": "refractive index and optical absorption", "method": {"name": "r²SCAN by independent particles, moved to HSE06's gap, without excitons, local fields, phonons or spin–orbit coupling", "program": "dft", "known_error": "In our tests on 54 crystals with direct gaps over 1.2 eV, it missed the refractive index measured below the gap by 3% on average, while Abbe numbers were about a quarter too high, and absorption near the edge was often only half the measured."}, "notes": ["The onsets share the error of HSE06's gap. In our tests on 25 oxides of early transition metals to which it gave 2 to 4 eV, HSE06 missed the measured gap, mostly an edge of absorption, by 0.4 eV on average, and was usually too wide.", "The remaining notes are on the crystal's structure and ground state.", "The gap in r²SCAN is typically 20 to 30% too narrow, by our tests."], "structure": {"cell": {"a": 5.624, "b": 4.755, "c": 5.64, "beta": 112.87}, "sites": [["Zr", "2a", 0, 0, 0], ["Ti", "2d", 0.5, 0, 0.5], ["O", "4e", 0.164, 0.1786, 0.3649], ["O", "4e", 0.362, 0.7043, 0.6686]], "relaxed_in": "r²SCAN", "starting_structure": "a calculated one from the Alexandria database"}, "values": {"refractive_index_at_long_wavelengths": 2.25, "electronic_permittivity": 5.07, "refractive_index_at_589_nm": 2.33, "refractive_index_at_589_nm_by_polarisation": {"at 28° from a": 2.28, "along b": 2.29, "at 51° from c": 2.43}, "birefringence_at_long_wavelengths": 0.138, "birefringence_at_589_nm": 0.145, "abbe_number": 21, "onset_of_direct_absorption_at_1_per_μm_eV": 4.21, "onset_above_band_gap_eV": 0.5, "onset_of_direct_absorption_at_10_per_μm_eV": 4.55, "direct_absorption_at_589_nm_per_μm": 0, "efficiency_of_an_ideal_solar_cell_0.5_μm_thick_by_direct_absorption_percent": 0.0}, "measured": ["Measured on ZrTiO4 (Pbcn): refractive index 2.2 (film, at 500 nm)."], "ground_state": {"method": "r²SCAN", "program": "dft", "energy_above_hull_meV_per_atom": 60, "magnetic_order": "none"}, "notes_on_the_results": {"notes": ["Every transition is moved up by 1.17 eV, which makes the least direct gap 3.71 eV, as in HSE06. That is also its band gap.", "The transition across r²SCAN's least direct gap, at Γ, is forbidden or nearly so: its Kane energy 2|p|²/m is under 0.01 eV. The first transition at that point whose mean Kane energy is 1 eV or more lies 1.07 eV higher.", "Direct absorption that is under 1 per μm, but can still matter in a thick piece, begins at the least direct gap of 3.71 eV.", "Some polarisation reaches 1 per μm at 4.15 eV, and at 4.36 eV all of them do, a spread of 0.22 eV.", "Up to 11 eV, the mean ε₂, smoothed, has peaks of 7.6 at 5.5 eV and 6.0 at 8.1 eV.", "The remaining notes are on the crystal's structure and ground state.", "Another structure of this formula, one from Alexandria in space group P2/c, lies 55 meV per atom below the crystal."]}, "run_times": {"this_property": ["HSE06 single point with band energies (12 atoms, 64 k-points, bands at 1 k-point): 43 s on 16 vCPUs (AMD EPYC).", "r²SCAN single point with independent-particle optics, 2 runs (12 atoms, 120 k-points): 17 s (1 k-point for the optics, 39 empty bands) and 5.0 min (53 empty bands) on 4 vCPUs (AMD EPYC).", "Together these used 33 vCPU-minutes."]}}